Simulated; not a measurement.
{"property": "binding of a point defect to a dislocation", "host": "Si", "host_structure": "diamond-cubic", "dislocation": "90° Shockley partial", "burgers_vector": "1/6⟨112⟩, 2.22 Å long", "line": "⟨110⟩", "glide_plane": "{111}", "form": "glide set, with the double-period reconstruction", "defect": "Mg in place of Si", "series": ["Substitutes for Si, and its vacancy, at the 90° Shockley partial (double period) in Si, by defect", "Mg in place of Si at the dislocations of Si, by dislocation", "Substitutional Mg at the 90° Shockley partial (double period) in diamond-cubic elements, by host"], "definition": "The defect's energy in the perfect crystal less that at its best place found at the core, each over the same cell without it, so that a positive value means attraction. The defect is defined by the atoms added and removed, and may take any shape. The main value has the Fermi level at the middle of each method's own gap, and on each side the charge that HSE06 makes stable there, among those found. The cores' own bands keep their filling.", "cell": "A periodic cell of 576 atoms, 15.4 Å long along the line, has two straight dislocations of opposite sign, joined by a ribbon of intrinsic stacking fault. Each lies 19 Å from the nearest other, and the cell was strained to cancel its mean stress, except along the line. One dislocation takes the defect.", "method": "Plane-wave PAW DFT in our DFT code, at 0 K, with no vibrations or spin–orbit coupling. Every run has a cutoff of 330 eV (the middle of its fade, and below the program's default for many elements) and Gaussian smearing of 0.01 eV. r²SCAN relaxed the structures, at its own lattice. The values in HSE06 and a dielectric-dependent r²SCAN hybrid (8.5% exact exchange, which is 1/ε∞ in r²SCAN) are single points on those. Each supercell's energy follows our DFT code's search for lower electronic states, magnetic ones included. The reference is a perfect supercell of 576 atoms with the same length along the line. Forces are under 0.02 eV/Å, at the k-point (¼, ¼, ¼). Charged cells have Kumagai and Oba's correction, with r²SCAN's static permittivity (a mean of 11.7), and the two cells are aligned by the potential at the atoms farthest from the cores. A charge counts only where our own test finds its carriers bound to the defect, and not spread through the cell or along a core. A carrier that only a hybrid's own relaxation would trap is missed.", "search": "At the core the learned potential PET-MAD made 79 relaxations, from unlike sites and from random leaps. At each charge of the main search another learned potential relaxed 59 starts. DFT relaxed 27 structures: the lowest of those and some sites picked for their strain or bonding, and at other charges its own lowest and some with a bond opened. The perfect crystal was searched likewise, with 7 in DFT.", "known_errors": "This kind of calculation missed its small check against measurements. In Si, r²SCAN binds neutral O 44% and neutral B 90% more strongly than measured, and neutral Au 53% more weakly, though measurements average over sites. A weaker check of sites, mostly against images of nitride alloys, passed with 9 of 10: in eight cases in GaN, AlN and diamond (four from one experiment) r²SCAN puts the solute on the observed side of the core, as its size alone would, and in GaN it picks the dislocation that gathers more Al, but not the one that gathers more Mg. Binding energies in other hosts, and the charge levels, are unchecked. In 15 repeats, a cell with 1.8 times the atoms changed r²SCAN's binding by 0.025 eV (3%) on average, and by up to 0.08 eV (20%) for a charged dopant in GaAs. In 5, a longer line changed it by 0.016 eV (1%) on average. In 29 random cases, two searches from different seeds, one twice as wide and neither with exchanges of atoms, gave main values within 0.05 eV in 25. For a vacancy and an interstitial in SiC they differed by 0.6 and 0.7 eV (19 and 66%). In 6 cases the energy at some charge differed by over 0.1 eV, so the other charges and the levels are less sure. On 67 bindings in 14 semiconductors, r²SCAN in VASP differed by 0.024 eV (2%) on average, and at most by 0.18 eV (43%), for Cu in InP. That leaves out five in which VASP ended in another spin state, and those in which it gave no value. In 58 tests of r²SCAN, PBEsol and RPBE on small cells, these settings gave forces within 0.5% of those at 600 eV with the default cores.", "charge": {"at_the_core": 0, "in_the_perfect_crystal": -1}, "binding_energy_eV": {"r²SCAN": 1.1, "HSE06": 1.22, "dielectric-dependent r²SCAN hybrid": 1.13}, "agreement": "All find attraction. They span 0.12 eV, or 10% of their mean size.", "by_charge": {"+2": {"r²SCAN at the core": "leaves holes in a band", "r²SCAN in the perfect crystal": "leaves holes in a band"}, "+1": {"r²SCAN at the core": "6 Si at 2.53–2.99 Å, 1.0 μB", "r²SCAN in the perfect crystal": "4 Si at 2.59 Å, 3.0 μB", "binding_eV": {"r²SCAN": 1.17, "HSE06": 1.26}}, "0": {"r²SCAN at the core": "6 Si at 2.48–3.02 Å, 0.0 μB", "r²SCAN in the perfect crystal": "4 Si at 2.52–2.60 Å, 2.0 μB", "binding_eV": {"r²SCAN": 1.21, "HSE06": 1.35}}, "−1": {"r²SCAN at the core": "4 Si at 2.52–2.63 Å, 1.0 μB", "r²SCAN in the perfect crystal": "4 Si at 2.51–2.62 Å, 1.0 μB", "binding_eV": {"r²SCAN": 1.01, "HSE06": 1.04}}, "−2": {"r²SCAN at the core": "4 Si at 2.54–2.59 Å, 0.0 μB", "r²SCAN in the perfect crystal": "4 Si at 2.50–2.51 Å, 0.0 μB", "binding_eV": {"r²SCAN": 1.01, "HSE06": 1.04}}}, "charge_levels": {"about": "Transitions between the charges that count, in eV above the perfect crystal's valence edge, so with no shallow, hydrogen-like ones. HSE06 has only the charges that r²SCAN makes stable in or near its gap, at the core or in the crystal. The core's are given only within the window in which the clean core stays neutral, as judged by the clean array's bands and by opening a bond to trap two carriers.", "r²SCAN": {"crystal's_gap": 0.77, "in_the_perfect_crystal": {"+1/0": 0.08, "0/−1": 0.28, "−1/−2": 0.6}, "window": [0.07, 0.59], "at_the_core": {"0/−1": 0.48}, "binding_eV_with_the_Fermi_level_at_the_window's_ends": [1.2, 1.01]}, "HSE06": {"crystal's_gap": 1.15, "in_the_perfect_crystal": {"+1/0": 0.24, "0/−1": 0.45, "−1/−2": 0.81}, "window": [0.09, 0.97], "at_the_core": {"+1/0": 0.15, "0/−1": 0.75, "−1/−2": 0.8}, "binding_eV_with_the_Fermi_level_at_the_window's_ends": [1.26, 1.04]}}, "by_place": {"about": "r²SCAN's binding at each unlike place that it relaxed, with the charge 0 there and in the perfect crystal.", "columns": ["x from the core's middle (Å)", "y", "the clean site's volume (% over the crystal's)", "nearest atoms", "binding (eV)"], "rows": [[0.8, -0.4, 0.8, "6 Si at 2.48–3.02 Å, with 0 μB, for 2 in the crystal", 1.21], [-0.7, -0.4, 0.0, "6 Si at 2.49–3.03 Å, with 0 μB, for 2 in the crystal", 1.21], [-0.6, -0.4, 0.8, "4 Si at 2.56–2.62 Å, with 0 μB, for 2 in the crystal", 1.05], [0.6, -0.4, 0.0, "4 Si at 2.50–2.71 Å, with 0 μB, for 2 in the crystal", 1.05], [-0.1, 2.8, 6.6, "4 Si at 2.51–2.70 Å, with 0 μB, for 2 in the crystal", 1.03], [2.1, 3.5, 6.6, "4 Si at 2.55–2.68 Å, with 0 μB, for 2 in the crystal", 0.83], [-11.0, -8.9, 0.1, "4 Si at 2.52–2.60 Å, with 0 μB, for 2 in the crystal", 0.04, "between the dislocations"], [-1.4, -3.2, -5.9, "6 Si at 2.54–3.07 Å, with 0 μB, for 2 in the crystal", -0.18]]}, "structures_in_r²SCAN": {"about": "Of the main states. Atoms are given in Å from the guest, with z along the line, and at the core y normal to {111}. The crystal's nearest neighbours are 2.36 Å apart. A Löwdin charge depends on its basis, and suits only a comparison of the two places.", "clean_core": {"period_ang": 7.7, "in_7.70_ang_of_line": {"rings_of_3_4_5_or_7_atoms": {"5": 4, "7": 8}, "atoms_without_their_four_usual_neighbours": {}}, "shortest_and_longest_bonds_ang": {"Si–Si": [2.31, 2.46]}, "least_and_greatest_bond_angle_deg": [94, 134]}, "at_the_core": {"ang_from_the_core's_middle": 0.9, "side": "level with its middle", "clean_site's_Voronoi_volume_percent_over_the_crystal's": 0.8, "clean_site's_neighbours": {"Si": 4}, "electron's_potential_energy_at_the_clean_site_over_the_far_atoms'_eV": -0.13, "nearest_atoms": "6 Si at 2.48–3.02 Å", "ang_off_its_site": 1.54, "host_atoms_that_moved_over_0.3_bonds": 1, "Lowdin_charge_e": 1.41, "moment_added_to_the_cell_muB": 0.0, "atoms": ["Mg 0.00 0.00 0.00", "Si -1.44 1.03 -1.73", "Si -0.64 -2.44 0.11", "Si 1.91 0.00 1.92", "Si -0.73 0.81 2.51", "Si 2.88 0.83 -0.12", "Si 2.05 -0.12 -2.21", "Si -0.14 -0.06 -3.28", "Si 0.36 -3.30 -1.80", "Si -3.24 0.06 2.01", "Si 0.31 -3.22 2.06", "Si -0.76 3.18 2.05", "Si 2.42 -2.32 1.96", "Si -0.91 3.29 -1.89", "Si 2.49 -2.41 -1.93", "Si -3.59 0.13 -1.89", "Si 2.66 3.22 0.00", "Si -2.83 -3.12 0.06"]}, "in_the_perfect_crystal": {"nearest_atoms": "4 Si at 2.51–2.62 Å", "ang_off_its_site": 0.02, "host_atoms_that_moved_over_0.3_bonds": 0, "Lowdin_charge_e": 1.37, "moment_added_to_the_cell_muB": 1.0, "guest's_Hirshfeld_moment_muB": 0.1, "charge_correction_eV": 0.06, "atoms": ["Mg 0.00 0.00 0.00", "Si 0.03 2.51 -0.04", "Si -2.35 -0.87 -0.05", "Si 1.23 -0.87 2.02", "Si 1.25 -0.88 -2.13", "Si 0.03 -0.02 3.84", "Si -3.35 -0.03 1.89", "Si -1.09 3.17 1.89", "Si -0.01 0.01 -3.88", "Si 3.38 0.00 -1.93", "Si -1.11 3.19 -1.94", "Si 1.12 -3.20 -1.93", "Si -3.38 -0.02 -1.94", "Si 2.24 3.20 -0.01", "Si -2.27 -3.18 -0.01", "Si 3.38 -0.02 1.96", "Si 1.15 -3.18 1.96"]}}, "run_times": ["r²SCAN relaxation of the host alone in the dipole's cell, with a search for lower electronic states, in our DFT code (576 atoms): 339 s on 32 vCPUs (AMD EPYC).", "a search of a defect's sites and shapes, with the learned potential PET-MAD, 2 runs (576 atoms): 236 to 282 s each on 16 vCPUs (AMD EPYC, Intel Xeon).", "r²SCAN relaxation of the defect in the dipole's cell, with a search for lower electronic states, in our DFT code, 27 runs (576 atoms): 426 to 3,927 s each on 32 vCPUs (AMD EPYC, Intel Xeon).", "relaxations with a learned potential, and not DFT, 10 runs (576 atoms): 3 to 13 s each on one shared H100.", "r²SCAN relaxation of the host after the guest has left, in the dipole's cell, with a search for lower electronic states, in our DFT code, 2 runs (576 atoms): 407 to 662 s each on 32 vCPUs (AMD EPYC).", "HSE06 single point of the defect in the dipole's cell, with a search for lower electronic states, in our DFT code, 4 runs (576 atoms): 1,208 to 1,693 s each on 60 vCPUs (AMD EPYC).", "HSE06 single point of the host alone in the dipole's cell, with a search for lower electronic states, in our DFT code (576 atoms): 44 s on one H200.", "r²SCAN relaxation of carriers that the clean core traps, in the dipole's cell, with a search for lower electronic states, in our DFT code, 2 runs (576 atoms): 328 to 339 s each on 32 vCPUs (AMD EPYC).", "dielectric-dependent r²SCAN hybrid single point of the defect in the dipole's cell, with a search for lower electronic states, in our DFT code (576 atoms): 63 s on one H100.", "dielectric-dependent r²SCAN hybrid single point of the host alone in the dipole's cell, with a search for lower electronic states, in our DFT code (576 atoms): 54 s on one H200.", "r²SCAN relaxation of the host alone in the perfect supercell, with a search for lower electronic states, in our DFT code (576 atoms): 321 s on 32 vCPUs (AMD EPYC).", "r²SCAN relaxation of the defect in the perfect supercell, with a search for lower electronic states, in our DFT code, 5 runs (576 atoms): 412 to 10,316 s each on 32 vCPUs (AMD EPYC, Intel Xeon).", "r²SCAN relaxation of the defect in the perfect supercell, with a search for lower electronic states, in our DFT code, 2 runs (576 atoms): 183 to 462 s each on one H100.", "HSE06 single point of the defect in the perfect supercell, with a search for lower electronic states, in our DFT code, 4 runs (576 atoms): 52 to 184 s each on one H100.", "HSE06 single point of the host alone in the perfect supercell, with a search for lower electronic states, in our DFT code (576 atoms): 47 s on one H100.", "dielectric-dependent r²SCAN hybrid single point of the defect in the perfect supercell, with a search for lower electronic states, in our DFT code (576 atoms): 73 s on one H100.", "dielectric-dependent r²SCAN hybrid single point of the host alone in the perfect supercell, with a search for lower electronic states, in our DFT code (576 atoms): 56 s on one H200."]}